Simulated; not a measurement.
{"series": "Ions by the loss of Br from GaBr2X, in the gas", "what_changes": "the ligand X", "about": "These values are gathered from the members' own records, and the series may have further members that aren't given here. A pair of members is compared in the methods that have both. The methods disagree on it if two put it in opposite orders, each by more than any stated margin, and it's otherwise too close to tell if one is within that margin. Signs are counted likewise. A percentage is null where the mean size is within the margin. Agreement between methods doesn't show that they're right.", "quantities": [{"quantity": "the threshold at 0 K of dissociative attachment, with the electron on what is lost, in eV", "methods_and_checks": ["A threshold is the least energy that an electron has to bring for the parts at rest, with no barrier or resonance calculated, and a negative one means that the step gives out energy. Single points in PySCF, in a triple-zeta basis with diffuse functions (quadruple zeta for CCSD(T)), on ωB97X-D3(BJ) structures, with a shared spin–orbit shift and, unless the value is vertical, zero-point energy. A member may never have been made. Each ion has the lowest form that any start reached. Other isomers weren't searched for, and may lie lower. Thresholds of attachment aren't checked against measurements."], "members": [{"member": "e⁻ + GaHBr2 → GaHBr + Br⁻ (X = H)", "ωB97M-V": 0.41, "PBE0-D3(BJ)": 0.43, "r²SCAN-D4": 0.38, "B2GP-PLYP-D3(BJ)": 0.49, "CCSD(T)": 0.48}, {"member": "e⁻ + GaMeBr2 → GaMeBr + Br⁻ (X = Me)", "ωB97M-V": 0.46, "PBE0-D3(BJ)": 0.48, "r²SCAN-D4": 0.44, "B2GP-PLYP-D3(BJ)": 0.55, "CCSD(T)": 0.53}, {"member": "e⁻ + GaFBr2 → GaFBr + Br⁻ (X = F)", "ωB97M-V": 0.19, "PBE0-D3(BJ)": 0.22, "r²SCAN-D4": 0.18, "B2GP-PLYP-D3(BJ)": 0.29, "CCSD(T)": 0.29}, {"member": "e⁻ + GaClBr2 → GaClBr + Br⁻ (X = Cl)", "ωB97M-V": 0.2, "PBE0-D3(BJ)": 0.22, "r²SCAN-D4": 0.17, "B2GP-PLYP-D3(BJ)": 0.28, "CCSD(T)": 0.28}, {"member": "e⁻ + GaBr3 → GaBr2 + Br⁻ (X = Br)", "ωB97M-V": 0.16, "PBE0-D3(BJ)": 0.18, "r²SCAN-D4": 0.14, "B2GP-PLYP-D3(BJ)": 0.25, "CCSD(T)": 0.25}, {"member": "e⁻ + GaBr2I → GaBrI + Br⁻ (X = I)", "ωB97M-V": 0.13, "PBE0-D3(BJ)": 0.15, "r²SCAN-D4": 0.1, "B2GP-PLYP-D3(BJ)": 0.21, "CCSD(T)": 0.21}], "agreement": {"margin": 0.05, "all methods": {"on_each_member's_sign": {"agree": 6, "disagree": 0}, "on_each_pair's_order": {"agree": 10, "disagree": 0, "too_close_to_tell": 5}}, "PBE0-D3(BJ) against ωB97M-V": {"on_each_member's_sign": {"agree": 6, "disagree": 0}, "on_each_pair's_order": {"agree": 10, "disagree": 0, "too_close_to_tell": 5}, "mean_difference": 0.0217, "mean_absolute_difference_as_percent_of_the_mean_size": 8.4, "mean_absolute_difference_in_changes_between_members_as_percent_of_their_mean_size": 2.1}, "r²SCAN-D4 against ωB97M-V": {"on_each_member's_sign": {"agree": 6, "disagree": 0}, "on_each_pair's_order": {"agree": 10, "disagree": 0, "too_close_to_tell": 5}, "mean_difference": -0.0233, "mean_absolute_difference_as_percent_of_the_mean_size": 9.0, "mean_absolute_difference_in_changes_between_members_as_percent_of_their_mean_size": 5.8}, "B2GP-PLYP-D3(BJ) against ωB97M-V": {"on_each_member's_sign": {"agree": 6, "disagree": 0}, "on_each_pair's_order": {"agree": 10, "disagree": 0, "too_close_to_tell": 5}, "mean_difference": 0.0867, "mean_absolute_difference_as_percent_of_the_mean_size": 33.5, "mean_absolute_difference_in_changes_between_members_as_percent_of_their_mean_size": 5.8}, "CCSD(T) against ωB97M-V": {"on_each_member's_sign": {"agree": 6, "disagree": 0}, "on_each_pair's_order": {"agree": 10, "disagree": 0, "too_close_to_tell": 5}, "mean_difference": 0.0817, "mean_absolute_difference_as_percent_of_the_mean_size": 31.6, "mean_absolute_difference_in_changes_between_members_as_percent_of_their_mean_size": 8.7}}}, {"quantity": "the threshold at 0 K of dissociative ionisation, in eV", "methods_and_checks": ["A threshold is the least energy that an electron has to bring for the parts at rest, with no barrier or resonance calculated, and a negative one means that the step gives out energy. Single points in PySCF, in a triple-zeta basis with diffuse functions (quadruple zeta for CCSD(T)), on ωB97X-D3(BJ) structures, with a shared spin–orbit shift and, unless the value is vertical, zero-point energy. A member may never have been made. Each ion has the lowest form that any start reached. Other isomers weren't searched for, and may lie lower. The check that follows covers only the members that are marked as within it. On 16 measured thresholds of dissociative ionisation (of halomethanes, three hydrides and three carbonyls), ωB97M-V is off by a mean of 0.25 eV (2.1%), which passes the limit of 3% that was set beforehand, as do its trends."], "members": [{"member": "e⁻ + GaHBr2 → GaHBr⁺ + Br + 2 e⁻ (X = H)", "ωB97M-V": 11.01, "PBE0-D3(BJ)": 11.12, "r²SCAN-D4": 11.24, "B2GP-PLYP-D3(BJ)": 11.08, "CCSD(T)": 11.12}, {"member": "e⁻ + GaMeBr2 → GaMeBr⁺ + Br + 2 e⁻ (X = Me)", "ωB97M-V": 10.55, "PBE0-D3(BJ)": 10.63, "r²SCAN-D4": 10.74, "B2GP-PLYP-D3(BJ)": 10.6, "CCSD(T)": 10.67}, {"member": "e⁻ + GaFBr2 → GaFBr⁺ + Br + 2 e⁻ (X = F)", "ωB97M-V": 11.85, "PBE0-D3(BJ)": 11.94, "r²SCAN-D4": 12.06, "B2GP-PLYP-D3(BJ)": 11.91, "CCSD(T)": 11.95}, {"member": "e⁻ + GaClBr2 → GaClBr⁺ + Br + 2 e⁻ (X = Cl)", "ωB97M-V": 11.4, "PBE0-D3(BJ)": 11.49, "r²SCAN-D4": 11.6, "B2GP-PLYP-D3(BJ)": 11.45, "CCSD(T)": 11.49}, {"member": "e⁻ + GaBr3 → GaBr2⁺ + Br + 2 e⁻ (X = Br)", "ωB97M-V": 11.22, "PBE0-D3(BJ)": 11.3, "r²SCAN-D4": 11.41, "B2GP-PLYP-D3(BJ)": 11.26, "CCSD(T)": 11.31}, {"member": "e⁻ + GaBr2I → GaBrI⁺ + Br + 2 e⁻ (X = I)", "ωB97M-V": 10.96, "PBE0-D3(BJ)": 11.04, "r²SCAN-D4": 11.14, "B2GP-PLYP-D3(BJ)": 10.98, "CCSD(T)": 11.02}], "agreement": {"margin": 0.05, "all methods": {"on_each_member's_sign": {"agree": 6, "disagree": 0}, "on_each_pair's_order": {"agree": 14, "disagree": 0, "too_close_to_tell": 1}}, "PBE0-D3(BJ) against ωB97M-V": {"on_each_member's_sign": {"agree": 6, "disagree": 0}, "on_each_pair's_order": {"agree": 14, "disagree": 0, "too_close_to_tell": 1}, "mean_difference": 0.0883, "mean_absolute_difference_as_percent_of_the_mean_size": 0.8, "mean_absolute_difference_in_changes_between_members_as_percent_of_their_mean_size": 2.4}, "r²SCAN-D4 against ωB97M-V": {"on_each_member's_sign": {"agree": 6, "disagree": 0}, "on_each_pair's_order": {"agree": 14, "disagree": 0, "too_close_to_tell": 1}, "mean_difference": 0.2, "mean_absolute_difference_as_percent_of_the_mean_size": 1.8, "mean_absolute_difference_in_changes_between_members_as_percent_of_their_mean_size": 4.0}, "B2GP-PLYP-D3(BJ) against ωB97M-V": {"on_each_member's_sign": {"agree": 6, "disagree": 0}, "on_each_pair's_order": {"agree": 14, "disagree": 0, "too_close_to_tell": 1}, "mean_difference": 0.0483, "mean_absolute_difference_as_percent_of_the_mean_size": 0.4, "mean_absolute_difference_in_changes_between_members_as_percent_of_their_mean_size": 3.9}, "CCSD(T) against ωB97M-V": {"on_each_member's_sign": {"agree": 6, "disagree": 0}, "on_each_pair's_order": {"agree": 14, "disagree": 0, "too_close_to_tell": 1}, "mean_difference": 0.095, "mean_absolute_difference_as_percent_of_the_mean_size": 0.9, "mean_absolute_difference_in_changes_between_members_as_percent_of_their_mean_size": 4.6}}}, {"quantity": "the threshold at 0 K of dissociative attachment, with the electron on what remains, in eV", "methods_and_checks": ["A threshold is the least energy that an electron has to bring for the parts at rest, with no barrier or resonance calculated, and a negative one means that the step gives out energy. Single points in PySCF, in a triple-zeta basis with diffuse functions (quadruple zeta for CCSD(T)), on ωB97X-D3(BJ) structures, with a shared spin–orbit shift and, unless the value is vertical, zero-point energy. A member may never have been made. Each ion has the lowest form that any start reached. Other isomers weren't searched for, and may lie lower. Thresholds of attachment aren't checked against measurements."], "members": [{"member": "e⁻ + GaHBr2 → GaHBr⁻ + Br (X = H)", "ωB97M-V": 1.55, "PBE0-D3(BJ)": 1.72, "r²SCAN-D4": 1.78, "B2GP-PLYP-D3(BJ)": 1.74, "CCSD(T)": 1.64}, {"member": "e⁻ + GaMeBr2 → GaMeBr⁻ + Br (X = Me)", "ωB97M-V": 1.69, "PBE0-D3(BJ)": 1.88, "r²SCAN-D4": 1.93, "B2GP-PLYP-D3(BJ)": 1.86, "CCSD(T)": 1.76}, {"member": "e⁻ + GaFBr2 → GaFBr⁻ + Br (X = F)", "ωB97M-V": 0.34, "PBE0-D3(BJ)": 0.54, "r²SCAN-D4": 0.59, "B2GP-PLYP-D3(BJ)": 0.53, "CCSD(T)": 0.48}, {"member": "e⁻ + GaClBr2 → GaClBr⁻ + Br (X = Cl)", "ωB97M-V": 0.29, "PBE0-D3(BJ)": 0.47, "r²SCAN-D4": 0.53, "B2GP-PLYP-D3(BJ)": 0.46, "CCSD(T)": 0.41}, {"member": "e⁻ + GaBr3 → GaBr2⁻ + Br (X = Br)", "ωB97M-V": 0.23, "PBE0-D3(BJ)": 0.41, "r²SCAN-D4": 0.47, "B2GP-PLYP-D3(BJ)": 0.41, "CCSD(T)": 0.35}, {"member": "e⁻ + GaBr2I → GaBrI⁻ + Br (X = I)", "ωB97M-V": 0.16, "PBE0-D3(BJ)": 0.35, "r²SCAN-D4": 0.41, "B2GP-PLYP-D3(BJ)": 0.36, "CCSD(T)": 0.29}], "agreement": {"margin": 0.05, "all methods": {"on_each_member's_sign": {"agree": 6, "disagree": 0}, "on_each_pair's_order": {"agree": 12, "disagree": 0, "too_close_to_tell": 3}}, "PBE0-D3(BJ) against ωB97M-V": {"on_each_member's_sign": {"agree": 6, "disagree": 0}, "on_each_pair's_order": {"agree": 14, "disagree": 0, "too_close_to_tell": 1}, "mean_difference": 0.185, "mean_absolute_difference_as_percent_of_the_mean_size": 26.1, "mean_absolute_difference_in_changes_between_members_as_percent_of_their_mean_size": 1.6}, "r²SCAN-D4 against ωB97M-V": {"on_each_member's_sign": {"agree": 6, "disagree": 0}, "on_each_pair's_order": {"agree": 14, "disagree": 0, "too_close_to_tell": 1}, "mean_difference": 0.242, "mean_absolute_difference_as_percent_of_the_mean_size": 34.0, "mean_absolute_difference_in_changes_between_members_as_percent_of_their_mean_size": 1.1}, "B2GP-PLYP-D3(BJ) against ωB97M-V": {"on_each_member's_sign": {"agree": 6, "disagree": 0}, "on_each_pair's_order": {"agree": 12, "disagree": 0, "too_close_to_tell": 3}, "mean_difference": 0.183, "mean_absolute_difference_as_percent_of_the_mean_size": 25.8, "mean_absolute_difference_in_changes_between_members_as_percent_of_their_mean_size": 1.9}, "CCSD(T) against ωB97M-V": {"on_each_member's_sign": {"agree": 6, "disagree": 0}, "on_each_pair's_order": {"agree": 14, "disagree": 0, "too_close_to_tell": 1}, "mean_difference": 0.112, "mean_absolute_difference_as_percent_of_the_mean_size": 15.7, "mean_absolute_difference_in_changes_between_members_as_percent_of_their_mean_size": 4.0}}}]}